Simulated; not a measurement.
{"title": "Diffusion of Cd through Ta₂C, by Ta vacancies", "series": ["Cd in conducting carbides, on a metal's site", "Guests in Ta₂C, on the Ta site"], "method": "Plane-wave PAW DFT in our DFT code, in a neutral periodic cell of the ideal crystal, of fixed size, at 0 K, with no zero-point energy or spin–orbit coupling. The learned potentials PET-MAD-S 1.6 and PET-OMat-S 1.0 proposed starting structures, and give none of the values. r²SCAN relaxed them with quicker settings: a 2×2×2 k-mesh, a smearing of 0.2 eV, coarser grids, larger cores for a host's late metals, and plane waves that fade out around 390 eV. r²SCAN's energies are single points at those structures, on a 6×6×6 mesh (interpolated from a coarser one) with that cutoff at 390 eV and a search for lower electronic and magnetic states, and are extrapolated from a smearing of 0.1 eV to none. PBEsol, RPBE and optB86b-vdW gave single points on the coarse mesh, with spin only where r²SCAN has moments and with those structures stretched to each one's own lattice, and take r²SCAN's correction for the mesh. Tantalum has 13 valence electrons.", "search": "As the barrier was high, each potential led a search of its own. In the one that is kept, the potential found 30 forms and tried 178 paths between them. Over both, r²SCAN made 34 relaxations, screened the saddles that could matter by single points, and made 21 climbing-image elastic bands, from bent starts. No saddle's vibrations were calculated. The search allows one vacancy, within 5.5 Å of the guest, and at most one host atom on a wrong site, so it leaves out clusters of vacancies. This is diffusion through the perfect lattice, while in a real film grain boundaries are often much faster.", "definitions": "The migration barrier is the highest saddle of the lowest path found on which the guest can travel without end, over the defect's lowest form. The pair has to travel as a whole, so the vacancy must also get round the guest, or leave it and come back. A binding energy is positive where the two attract. The activation energies are the highest saddle over the lone guest on its site, with and without the cost of making the vacancy, and hold at low temperature while few guests are paired. But where a vacancy costs less than the binding energy, most guests on these sites are paired in equilibrium, so the one with equilibrium vacancies counts from the pair, and equals the migration barrier. Clusters aren't allowed for. A guest that prefers another sort of site has to pay that difference too. A removed host atom goes to a reservoir at either of two limits. Each is where the host meets that pure element (body-centred cubic Ta; diamond) or, if that comes first, where the other element's vacancies cost nothing. Each method has its own limits, which are named as in r²SCAN. These are outer bounds, which ignore antisites, the host's other compounds and any that the guest would form. A relaxation volume is by how much the defect would swell the crystal at a fixed shape (which the bulk modulus also assumes), and directions are on the conventional cell's three axes.", "known_errors": "Against measurements, the main method's activation energies with equilibrium vacancies, taken at a pure element's chemical potential or midway between the two and not at these records' narrower limits, were 51% off on average (2.25 eV, and at worst 101% too high, for Mo in MoSi₂) for 10 cases in TiC, ZrC, NbC, NiAl, MoSi₂, TiSi₂, CoSi₂ and TiN, and 9 were too high. That misses our mark for the values. The other functionals erred alike. The cell's size and the search's limits explain a part. The rest, which wasn't tested, is probably that real samples are off stoichiometry, and diffuse by clusters of defects or along boundaries. So diffusion in a real film may be many decades faster. The barrier wasn't checked apart from the other terms. In tests, a final mesh 1.6 times as dense moved 9 barriers by 0.01 eV on average (0.4% of their size, and 0.03 eV at most), and 21 vacancies' formation energies by 0.03 eV on average (1.4% of their size, and 0.13 eV at most). Cells of twice the size moved 14 barriers by 0.09 eV on average (3.0% of their size, and 0.39 eV at most), and 12 vacancies' formation energies by 0.07 eV on average (2.3% of their size, and 0.29 eV at most). VASP in our DFT code's place moved 7 barriers by 0.01 eV on average (0.3% of their size, and 0.02 eV at most), and 4 vacancies' formation energies by 0.01 eV on average (0.3% of their size, and 0.02 eV at most). The search can miss a lower path or form. Of 53 routes that a test searched again, twice as hard and with other potentials, 4 ended with a saddle or a resting form over 0.1 eV lower, and 2 with one that much higher, by up to 23% of the barrier. Binding energies are less sure in proportion. The denser mesh moved 7 of them by 0.03 eV on average (9% of their size, and 0.06 eV at most), and the larger cells moved 10 by 0.04 eV (10%, and 0.14 eV at most).", "doubts": ["Some of these results are doubtful; see the notes after them."], "host": {"name": "Ta₂C", "structure": "anti-CdI₂ type", "space_group": "P-3m1 (164)", "r²SCAN lattice constants, Å": [3.11, 3.11, 4.942], "r²SCAN bulk modulus, GPa": 270, "supercell": "108 sites, at least 11.85 Å from their images", "formation energy, eV per atom": {"r²SCAN": -0.73, "PBEsol": -0.67, "RPBE": -0.66, "optB86b-vdW": -0.66}, "r²SCAN mean Bader charges, e": {"Ta": 1.0, "C": -2.01}, "r²SCAN chemical potentials, in eV from the pure elements'": {"Ta-rich": {"Ta": 0.0, "C": -2.19}, "C-rich": {"Ta": -1.1, "C": 0.0}}}, "values": {"migration barrier, eV": {"r²SCAN": 3.94, "PBEsol": 3.9, "RPBE": 3.89, "optB86b-vdW": 3.84}, "vacancy's formation energy, eV": {"against pure Ta": {"r²SCAN": 5.46, "PBEsol": 5.68, "RPBE": 5.16, "optB86b-vdW": 5.49}, "Ta-rich": {"r²SCAN": 5.46, "PBEsol": 5.68, "RPBE": 5.16, "optB86b-vdW": 5.49}, "C-rich": {"r²SCAN": 4.36, "PBEsol": 4.68, "RPBE": 4.17, "optB86b-vdW": 4.5}}, "activation energy with equilibrium vacancies, eV": {"Ta-rich": {"r²SCAN": 8.25, "PBEsol": 7.88, "RPBE": 7.65, "optB86b-vdW": 7.79}, "C-rich": {"r²SCAN": 7.15, "PBEsol": 6.88, "RPBE": 6.66, "optB86b-vdW": 6.8}}, "binding energy of the lowest pair, eV": {"r²SCAN": 1.14, "PBEsol": 1.7, "RPBE": 1.39, "optB86b-vdW": 1.54}, "activation energy at a fixed concentration of vacancies, eV": {"r²SCAN": 2.79, "PBEsol": 2.2, "RPBE": 2.5, "optB86b-vdW": 2.3}, "r²SCAN binding energy of a pair 4.94 Å apart, partly with the quicker settings, eV": -0.04, "the path's highest hop that moves the guest": {"in which": "the guest moves 2.77 Å", "its top over the lowest pair, eV": {"r²SCAN": 1.35, "PBEsol": 1.41, "RPBE": 1.27, "optB86b-vdW": 1.34}}, "directions": "That barrier is for travel within the (0 0 1) plane or any equivalent. A vacancy that goes further than 5.5 Å from the guest wasn't tried, and might open more directions at that barrier.", "migration barrier in all three dimensions (an upper bound), eV": {"PBEsol": 5.51, "RPBE": 5.15, "optB86b-vdW": 5.4}}, "rates": {"about": "Each is log₁₀ of a rate in s⁻¹, as ν exp(−E/kT) with that functional's energy. ν is 3 THz, the frequency in a sine-shaped well of the limiting hop's r²SCAN height, length and mass. That leaves out the entropy and the number of equivalent hops, which can add two or more decades, and an error of 0.1 eV is 0.75 decades at 400 °C.", "one pair's passages over the highest saddle": {"100 °C": {"r²SCAN": -40.7, "PBEsol": -40.2, "RPBE": -40.0, "optB86b-vdW": -39.4}, "400 °C": {"r²SCAN": -17.0, "PBEsol": -16.7, "RPBE": -16.6, "optB86b-vdW": -16.3}, "800 °C": {"r²SCAN": -6.0, "PBEsol": -5.8, "RPBE": -5.8, "optB86b-vdW": -5.5}}}, "the lowest form, in r²SCAN": {"form": "The guest is on a site of Ta, 0.14 Å from its centre. Empty or shared sites: C (2.2 Å from the guest), C (2.2 Å from the guest), Ta (3.1 Å from the guest). An atom of C (4.1 Å from the guest) lies off the sites, 2.09 Å from an atom of Ta. An atom of C (4.1 Å from the guest) lies off the sites, 2.09 Å from an atom of Ta.", "guest's nearest atoms' distances, Å": {"C": [2.36], "Ta": [2.9, 3.0, 3.0, 3.03, 3.03]}, "guest's Bader charge, e": -0.35, "guest's Bader volume, Å³": 20.4, "guest's moment, μB": 0.0, "relaxation volume, Å³": -2.8, "atoms around the guest (x y z from it, Å)": "C -1.63 -0.94 1.42; Ta 1.47 0.85 -2.36; Ta -0.08 -1.86 -2.36; Ta -1.65 0.86 -2.36; Ta 1.50 2.64 0.08; Ta 3.03 -0.02 0.08; Ta -3.13 -0.04 0.12; Ta -1.60 -2.69 0.12; Ta 1.49 -2.76 0.06; Ta -1.65 2.67 0.06; Ta -1.60 0.88 2.60; Ta -0.04 -1.82 2.60"}, "the highest saddle, in r²SCAN": {"on a hop in which": "an atom of Ta moves 3.14 Å", "guest's nearest atoms' distances, Å": {"C": [2.4, 2.46], "Ta": [2.76, 2.81, 2.81, 2.89, 2.98, 3.0, 3.06, 3.1]}, "guest's Bader charge, e": -0.33, "guest's Bader volume, Å³": 17.8, "guest's moment, μB": 0.0, "relaxation volume, Å³": -1.1, "atoms around the guest (x y z from it, Å)": "C -1.51 -0.89 1.64; C 0.24 1.84 1.61; Ta 2.22 0.26 1.62; Ta 0.12 -1.77 -2.17; Ta -1.48 0.99 -2.18; Ta 1.71 0.96 -2.12; Ta -2.97 0.05 0.33; Ta -1.44 -2.61 0.34; Ta -1.37 2.72 0.30; Ta 1.66 -2.60 0.29; Ta -1.31 0.95 2.77; Ta 1.71 2.75 0.35; Ta 0.13 -1.71 2.82"}, "path": {"about": "Energies here are r²SCAN's with the quicker settings, over form A, which is the lowest with the final ones. These hops can be repeated without end, and each round advances the guest by 2.69 Å along [1 -1 0] on average.", "forms": {"A": {"energy, eV": 0.0, "form": "The guest is on a site of Ta, 0.14 Å from its centre. Empty or shared sites: C (2.2 Å from the guest), C (2.2 Å from the guest), Ta (3.1 Å from the guest). An atom of C (4.1 Å from the guest) lies off the sites, 2.09 Å from an atom of Ta. An atom of C (4.1 Å from the guest) lies off the sites, 2.09 Å from an atom of Ta."}, "B": {"energy, eV": 0.53, "form": "The guest is on a site of Ta, 0.18 Å from its centre. Empty or shared sites: C (2.2 Å from the guest), Ta (3.2 Å from the guest). An atom of C (4.0 Å from the guest) lies off the sites, 2.13 Å from an atom of Ta."}, "C": {"energy, eV": 0.73, "form": "The guest is on a site of Ta, 0.24 Å from its centre. Empty or shared sites: C (2.1 Å from the guest), Ta (2.9 Å from the guest). An atom of C (4.1 Å from the guest) lies off the sites, 2.14 Å from an atom of Ta."}, "D": {"energy, eV": 0.75, "form": "The guest is on a site of Ta, 0.23 Å from its centre. Empty or shared sites: C (2.2 Å from the guest), Ta (4.4 Å from the guest). An atom of C (4.1 Å from the guest) lies off the sites, 2.14 Å from an atom of Ta."}}, "hops": [{"from": "A", "to": "B", "in which": "an atom of C moves 2.29 Å", "top, eV": 2.73}, {"from": "B", "to": "C", "in which": "an atom of Ta moves 3.14 Å", "top, eV": 3.95}, {"from": "C", "to": "D", "in which": "an atom of Ta moves 3.07 Å", "top, eV": 3.79}, {"from": "D", "to": "C", "in which": "an atom of Ta moves 3.07 Å", "top, eV": 3.79}, {"from": "C", "to": "C", "in which": "the guest moves 2.77 Å", "top, eV": 1.35}, {"from": "C", "to": "B", "in which": "an atom of Ta moves 3.14 Å", "top, eV": 3.95}, {"from": "B", "to": "A", "in which": "an atom of C moves 2.29 Å", "top, eV": 2.73}]}, "notes_on_the_results": {"doubts": ["The host's atoms are arranged otherwise in the lowest pair than round the lone vacancy. The other methods take r²SCAN's choice for each, which may itself make their binding energies differ."]}, "run_times": ["r²SCAN relaxation of the perfect supercell, in our DFT code (108 atoms): 64 s on 16 vCPUs (AMD EPYC).", "r²SCAN single points at the full cutoff, on the fine mesh with a search for lower electronic states, and on the coarse mesh, in our DFT code, 2 runs (107 to 108 atoms): 641 to 657 s each on 16 vCPUs (AMD EPYC).", "single points in PBEsol, RPBE, optB86b-vdW, in our DFT code, 2 runs (107 to 108 atoms): 102 to 114 s each on 8 vCPUs (AMD EPYC).", "relaxations of a reference crystal or molecule in each functional, in our DFT code, 8 runs (1 to 8 atoms): 4 to 23 s each on 8 vCPUs (AMD EPYC, AMD EPYC 9755, Intel Xeon 6975P-C).", "a search for forms and paths with the learned potential PET-OMat-S 1.0, which only proposes structures (107 atoms): 685 s on 8 vCPUs (AMD EPYC).", "a stretch of the search for the lowest path, which is many r²SCAN relaxations and elastic bands, in our DFT code, 2 runs (107 atoms): 195 to 338 s each on one H100.", "a search for forms and paths with the learned potential PET-MAD-S 1.6, which only proposes structures (107 atoms): 2,491 s on 8 vCPUs (AMD EPYC).", "r²SCAN single points at the full cutoff, on the fine mesh with a search for lower electronic states, and on the coarse mesh, in our DFT code, 8 runs (107 to 108 atoms): 27 to 34 s each on one H100.", "single points in PBEsol, RPBE, optB86b-vdW, in our DFT code, 2 runs (107 to 108 atoms): 13 to 43 s each on one H100.", "a search for single sites' forms with the learned potential PET-OMat-S 1.0, which only proposes structures, 2 runs (107 to 108 atoms): 45 to 214 s each on 4 vCPUs (Intel Xeon).", "r²SCAN relaxations of one site, in our DFT code, 2 runs (107 to 108 atoms): 82 to 220 s each on 8 vCPUs (AMD EPYC, AMD EPYC 9755)."]}